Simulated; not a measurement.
{"formula": "MgHf2Pt9", "space_group": "P4/mmm", "property": "optical response and colour of a metal", "method": {"name": "r²SCAN", "program": "dft", "known_error": "In our tests on 21 metals, its reflectance near 633 nm missed the measured one by 4 percentage points in the median, but by 19 to 28 in copper, TiN and AuAl₂, and in an earlier test by 38 in VN."}, "notes": ["The spectrum is that of independent particles, without local fields or spin–orbit coupling. The free electrons' damping isn't calculated, but taken as 0.1 eV. The transitions between bands are smeared by 0.1 eV, and their lifetimes, which would smooth peaks and dips, are left out.", "A reflectance is a flat surface's at normal incidence, and the colour is that of its mirror reflection in daylight. They and ε are means over polarisations. The film is free-standing and has that mean ε, and the sunlight is AM1.5G. The sphere is far smaller than the wavelength, and a value for a range is a mean over photon energy.", "The lowest plasmon is taken as the first energy at which ε₁ rises through zero with an ε₂ under 2, or under 5 if that zero is sharp."], "structure": {"cell": {"a": 3.986, "c": 11.905}, "sites": [["Mg", "1a", 0, 0, 0], ["Hf", "2g", 0, 0, 0.3275], ["Pt", "1c", 0.5, 0.5, 0], ["Pt", "2e", 0, 0.5, 0.5], ["Pt", "2h", 0.5, 0.5, 0.3327], ["Pt", "4i", 0, 0.5, 0.1649]], "relaxed_in": "r²SCAN", "starting_structure": "a calculated one from the Alexandria database"}, "values": {"unscreened_plasma_energy_of_free_electrons_eV": 3.78, "least_unscreened_plasma_energy_over_polarisations_eV": 3.64, "polarisation_of_plasmon_and_onset": "none, as they are those of the mean ε", "lowest_plasmon_eV": null, "interband_onset_eV": null, "reflectance_percent": {"450 nm": 62, "550 nm": 61, "633 nm": 57, "650 nm": 56}, "permittivity_at_633_nm": {"ε1": 23, "ε2": 34}, "interband_ε2": {"0.5 eV": 26, "0.75 eV": 21, "1 eV": 20, "1.25 eV": 22, "1.5 eV": 22, "2 eV": 35, "3 eV": 23, "5 eV": 10}, "colour_CIELAB": {"L*": 82, "a*": 0, "b*": -2, "C*": 2}, "sunlight_absorbed_by_an_opaque_piece_percent": 44, "daylight_through_a_10_nm_film_percent": 11, "width_of_hyperbolic_range_eV": 0.0, "absorption_of_a_small_sphere_in_water_um2_per_um3": {"400 to 700 nm": 7.7, "700 to 1350 nm": 3.3}, "mean_interband_ε2_from_800_to_2500_nm": 21}, "ground_state": {"method": "r²SCAN", "program": "dft", "energy_above_hull_meV_per_atom": 0, "magnetic_order": "none"}, "notes_on_the_results": {"notes": ["The free electrons' plasma energy is 3.78 eV (3.8 across c and 3.6 along c). The mean ε₁ first rises through zero at 0.71 eV, but with an ε₂ of 25 that is too damped to count as a plasmon. The mean ε has no plasmon up to 24 eV.", "Up to 8 eV, the mean ε₂ of the transitions between bands has local peaks of 39 at 2.2 eV and 16 at 4.3 eV. It is already over 1 at 0.3 eV, the lowest energy that is looked at, so no onset is given.", "Between 0.5 and 5 eV, a small sphere of it in water absorbs with its most prominent peak at 3.82 eV, where its cross-section for each volume is 33 μm² per μm³ and ε is −0.75 + 11i for the polarisation that absorbs most. By 5 eV that cross-section has risen further, to 50. The sphere's plasmon needs ε₁ near −3.5 and a small ε₂.", "From 3.86 eV to 4.14 eV, ε₁ is negative for one polarisation and positive for another, and that is the widest of several such stretches. But to count as hyperbolic it has to be larger in size than ε₂ in both, and no such range is 0.05 eV wide. Within that stretch it comes nearest at 3.92 eV, where ε is −1.6 + 13i across c and 1.3 + 11i along c."]}, "run_times": {"this_property": ["r²SCAN single point with independent-particle optics (12 atoms, 324 k-points, 162-point k-mesh for the optics, 226 bands, k·p interpolation between the k-points): 4.1 min on 4 vCPUs (AMD EPYC)."]}}